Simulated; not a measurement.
{"material": "amorphous SiO₂/largely crystalline HfO₂ with an oxide layer of 75% La and 25% P", "family": "dipole layers between amorphous silica and largely crystalline hafnia", "design": {"dopant": "La", "codopant": "P", "share": 25}, "added_cations_1e14_per_cm2": {"La": 5.44, "P": 1.81}, "method": "Learned potentials made this structure. NEP89 quenched the two films, and PET-MAD relaxed them, and then, with every mass set to 25 u, melted the middle of the stack at 5000 K, held it at 3200 K for 4.5 ps, cooled it to 1400 K in 9 ps and then to 100 K, and relaxed it. r²SCAN at 500 eV (PAW, Γ point, dipole correction) then relaxed it for up to 12 steps, towards 0.12 eV/Å. Atoms tagged 0 stayed where the potentials put them, and those tagged 2 moved as one body. The undoped stacks' and crystalline oxides' values were calculated beforehand in the DFT code, with the same PAW files. A threshold shift is the vacuum step of a blank, which is the same stack with a layer of HfO₂, less this stack's. In trials with P alone, no chain of bonds joined the silica to the hafnia in 3 of 16 cells. The shift of such a cell is that of two separate faces with the oxide between them, and not of a bonded gate stack.", "check_against_measurements": "This method missed its check: for six elements, differences between mean shifts were 0.32 V off, where 0.25 was allowed and predicting no change gives 0.44. That supports a large change's direction, and not its size. The other quantities are unchecked. No measured shift was compared for P.", "limits": "There is no silicon channel, gate metal or fixed charge, and the layer was put at the interface by hand. The potentials have no explicit long-range electrostatics. PET-MAD's energies favour large dipoles more than r²SCAN's do, so it probably exaggerates differences between layers. The slab's free faces can set its gap. The melt's height is fixed by an assumed volume for each oxide, which the added thickness mostly repeats.", "note": "This is one small glass. Its step scatters from glass to glass by 0.6 to 1.2 V, depending on the layer, so only the mean of many is a prediction. A state's shares are as the DFT code divides it among the atoms, and another division would give other shares.", "zero_of_the_shifts": "The blank only adds HfO₂ to HfO₂, which should shift nothing, yet its vacuum step lies 0.26 ± 0.05 V from that of the stack with no layer, for an unknown cause. So the zero of these shifts is unsure by about that much, and those from the blank were mostly more negative than the measured ones.", "threshold_shift_of_all_cells_V": {"mean": -0.515, "standard_error": 0.074, "cells": 128, "mean_from_the_stack_with_no_layer": -0.25}, "r2SCAN": {"vacuum_step_hafnia_less_silica_eV": -1.516, "slab_gap_eV": 3.989, "highest_filled_state_shares": {"Si": 0.0, "O": 0.93, "Hf": 0.04, "P": 0.0, "La": 0.03}, "lowest_empty_state_shares": {"Si": 0.0, "O": 0.41, "Hf": 0.57, "P": 0.0, "La": 0.02}, "threshold_shift_V": -0.336, "largest_force_left_eV_per_angstrom": 0.085, "dopants": {"La": {"effective_coordination_number": 5.06, "oxygen_bond_angstrom": 2.4, "share_of_its_oxygens_on_Si": 0.21, "share_of_its_oxygens_on_Hf": 0.66}, "P": {"effective_coordination_number": 3.97, "oxygen_bond_angstrom": 1.542, "share_of_its_oxygens_on_Si": 0.12, "share_of_its_oxygens_on_Hf": 0.38}}, "Si_O_Si_bridges": 45, "oxygens_on_one_Si": 6, "O_O_bonds": 0}, "structure_from_the_learned_potentials": {"cell_angstrom": [10.5, 10.5, 30.0], "elements": "Si Si Si O O O O O Si O O O O O O O O O Si O Si O O O Si O O O O O Si O Si O O Si Si O Si Si Si O O O Si O O O Si O O Si O Si Si O O O O O O O O Si O O O Si Si O Si Si Hf O O Hf Hf O Hf O O O O O O Hf O Hf O Hf Hf O O Hf Hf O O O O Hf O O Hf O O O O Hf Hf Hf O Hf O O O O O Hf O O O O O Hf O Hf Hf O Hf O O O Hf O Hf O O O O O Hf O O O P O O O O La La O La O La O O La O O O O O P La O", "tags": "1010001100100101101101001010101101011000111101100110110100011001010110001221222122211212222212121222111211211122111121211121212211112222212111211111111111111111111111", "positions_angstrom": [[6.361, 9.279, 10.641], [5.356, 6.507, 6.028], [5.551, 1.543, 9.309], [4.18, 5.397, 5.867], [1.628, 4.806, 5.795], [1.114, 8.47, 7.962], [2.467, 1.242, 14.707], [4.684, 2.235, 10.5], [8.049, 5.33, 6.239], [6.78, 2.412, 8.692], [3.851, 9.523, 13.97], [6.089, 2.103, 6.176], [2.906, 4.525, 8.091], [0.422, 3.18, 10.08], [0.042, 10.028, 6.163], [7.584, 1.485, 11.728], [7.944, 9.453, 10.919], [6.75, 5.894, 5.434], [2.864, 5.593, 9.338], [6.341, 9.066, 17.588], [1.043, 8.726, 6.37], [5.719, 8.03, 9.831], [2.514, 9.02, 5.81], [9.442, 9.755, 8.496], [0.539, 1.643, 9.703], [4.476, 9.098, 7.714], [3.152, 8.229, 11.791], [7.927, 3.803, 6.748], [1.523, 9.946, 12.865], [8.487, 1.21, 6.945], [0.187, 4.666, 10.611], [2.076, 1.215, 10.136], [0.017, 8.71, 9.119], [0.128, 4.901, 12.207], [3.513, 2.834, 6.154], [2.772, 0.204, 13.574], [8.708, 0.336, 11.535], [0.571, 7.324, 5.709], [4.574, 1.642, 6.527], [4.758, 7.742, 8.548], [3.171, 1.922, 11.088], [5.933, 0.093, 9.843], [5.677, 9.161, 12.134], [3.615, 0.974, 12.351], [0.358, 5.767, 6.148], [9.912, 0.856, 10.558], [0.871, 8.98, 10.485], [5.62, 6.753, 7.61], [9.351, 6.058, 8.674], [1.4, 5.624, 10.052], [9.249, 5.026, 9.906], [4.083, 9.208, 6.133], [3.884, 5.268, 10.568], [1.009, 5.863, 13.22], [9.804, 0.37, 7.367], [9.597, 7.444, 9.433], [4.896, 7.964, 5.408], [0.142, 5.61, 7.769], [4.504, 1.344, 8.132], [9.264, 10.306, 12.945], [2.598, 3.302, 11.655], [0.369, 1.413, 8.072], [4.37, 0.25, 5.709], [3.567, 4.587, 12.04], [9.456, 5.36, 5.413], [0.763, 7.422, 12.679], [3.315, 7.041, 8.714], [1.54, 8.621, 11.915], [4.37, 8.487, 12.84], [8.207, 6.273, 7.56], [3.06, 4.377, 6.468], [7.349, 2.369, 7.156], [7.294, 7.16, 17.424], [9.927, 5.239, 24.535], [6.43, 8.046, 24.591], [8.379, 8.613, 20.685], [1.18, 9.197, 24.16], [9.929, 10.489, 24.536], [8.177, 3.946, 24.164], [9.106, 8.081, 16.456], [1.179, 7.727, 22.769], [1.177, 5.203, 22.577], [2.927, 5.239, 24.531], [3.126, 1.069, 20.992], [10.011, 1.336, 20.958], [2.929, 1.363, 23.061], [10.352, 9.18, 20.297], [8.18, 9.196, 24.164], [6.425, 2.796, 24.592], [6.428, 1.36, 23.066], [1.178, 3.947, 24.159], [8.176, 2.475, 22.778], [6.166, 1.706, 20.702], [2.929, 6.613, 23.061], [9.931, 2.284, 18.774], [4.687, 10.452, 22.578], [4.137, 2.683, 17.932], [2.929, 8.049, 24.586], [4.684, 5.203, 22.579], [4.679, 3.947, 24.162], [1.519, 2.409, 19.572], [6.475, 9.378, 20.569], [1.172, 0.386, 20.406], [8.179, 7.726, 22.775], [7.328, 2.471, 15.23], [9.904, 6.837, 21.029], [8.178, 5.2, 22.581], [4.312, 2.486, 19.878], [4.734, 5.934, 20.053], [9.837, 9.193, 18.01], [4.681, 7.727, 22.773], [9.926, 1.361, 23.064], [4.313, 7.938, 19.411], [9.875, 3.896, 20.021], [2.851, 6.548, 20.996], [0.466, 0.429, 18.332], [8.178, 10.451, 22.581], [6.736, 0.524, 19.022], [6.428, 5.237, 24.538], [3.372, 4.116, 20.491], [8.49, 7.682, 18.948], [7.902, 2.37, 18.74], [1.177, 10.452, 22.577], [1.166, 7.488, 20.136], [9.932, 8.048, 24.587], [4.362, 9.601, 20.666], [4.682, 9.197, 24.162], [1.176, 2.476, 22.77], [1.36, 4.262, 20.52], [5.67, 4.103, 19.552], [5.637, 6.226, 18.099], [0.176, 3.207, 17.236], [6.43, 6.61, 23.065], [4.679, 2.477, 22.772], [9.928, 6.612, 23.063], [6.429, 10.487, 24.54], [2.93, 10.489, 24.53], [6.684, 0.154, 14.707], [2.926, 2.799, 24.585], [5.298, 5.216, 15.268], [4.396, 8.693, 17.545], [4.664, 0.214, 19.084], [9.929, 2.798, 24.588], [3.043, 9.954, 17.079], [7.312, 1.039, 15.823], [6.658, 7.318, 15.325], [2.368, 9.178, 20.459], [4.895, 4.022, 12.72], [1.272, 5.592, 19.129], [10.493, 5.591, 16.979], [5.971, 2.086, 13.074], [6.425, 6.415, 20.963], [8.408, 8.985, 14.429], [0.546, 5.775, 14.744], [7.678, 3.963, 20.628], [8.486, 10.2, 19.198], [8.146, 5.332, 17.222], [2.306, 1.549, 16.961], [2.595, 5.516, 12.964], [8.649, 0.367, 16.206], [6.365, 1.175, 17.041], [4.902, 7.108, 13.565], [0.806, 7.897, 18.176], [5.242, 6.7, 15.057], [6.199, 3.883, 17.136], [4.214, 7.407, 15.952]]}, "structure_after_r2SCAN": {"cell_angstrom": [10.5, 10.5, 30.0], "elements": "Si Si Si O O O O O Si O O O O O O O O O Si O Si O O O Si O O O O O Si O Si O O Si Si O Si Si Si O O O Si O O O Si O O Si O Si Si O O O O O O O O Si O O O Si Si O Si Si Hf O O Hf Hf O Hf O O O O O O Hf O Hf O Hf Hf O O Hf Hf O O O O Hf O O Hf O O O O Hf Hf Hf O Hf O O O O O Hf O O O O O Hf O Hf Hf O Hf O O O Hf O Hf O O O O O Hf O O O P O O O O La La O La O La O O La O O O O O P La O", "tags": "1010001100100101101101001010101101011000111101100110110100011001010110001221222122211212222212121222111211211122111121211121212211112222212111211111111111111111111111", "positions_angstrom": [[6.329, 9.324, 10.658], [5.356, 6.507, 6.028], [5.524, 1.594, 9.324], [4.18, 5.397, 5.867], [1.628, 4.806, 5.795], [1.114, 8.47, 7.962], [2.44, 1.43, 14.565], [4.668, 2.416, 10.437], [8.049, 5.33, 6.239], [6.78, 2.412, 8.692], [3.834, 9.642, 13.939], [6.089, 2.103, 6.176], [2.906, 4.525, 8.091], [0.411, 3.201, 10.083], [0.042, 10.028, 6.163], [7.63, 1.587, 11.592], [7.918, 9.538, 10.84], [6.75, 5.894, 5.434], [2.848, 5.603, 9.33], [6.31, 9.282, 17.454], [1.043, 8.726, 6.37], [5.715, 8.082, 9.816], [2.514, 9.02, 5.81], [9.442, 9.755, 8.496], [0.562, 1.668, 9.692], [4.476, 9.098, 7.714], [3.156, 8.333, 11.745], [7.927, 3.803, 6.748], [1.538, 10.073, 12.789], [8.487, 1.21, 6.945], [0.17, 4.688, 10.603], [2.112, 1.292, 10.105], [0.017, 8.71, 9.119], [0.08, 4.983, 12.187], [3.513, 2.834, 6.154], [2.789, 0.336, 13.501], [8.706, 0.396, 11.474], [0.571, 7.324, 5.709], [4.574, 1.642, 6.527], [4.758, 7.742, 8.548], [3.19, 2.017, 11.061], [5.778, 0.167, 9.987], [5.73, 9.11, 12.178], [3.684, 1.051, 12.282], [0.358, 5.767, 6.148], [9.958, 0.855, 10.537], [0.871, 9.026, 10.459], [5.62, 6.753, 7.61], [9.351, 6.058, 8.674], [1.381, 5.636, 10.032], [9.225, 5.021, 9.893], [4.083, 9.208, 6.133], [3.865, 5.315, 10.561], [0.971, 5.957, 13.183], [9.804, 0.37, 7.367], [9.604, 7.441, 9.437], [4.896, 7.964, 5.408], [0.142, 5.61, 7.769], [4.504, 1.344, 8.132], [9.203, 10.364, 12.903], [2.591, 3.365, 11.678], [0.369, 1.413, 8.072], [4.37, 0.25, 5.709], [3.529, 4.676, 12.041], [9.456, 5.36, 5.413], [0.773, 7.514, 12.648], [3.315, 7.041, 8.714], [1.546, 8.716, 11.891], [4.335, 8.57, 12.837], [8.207, 6.273, 7.56], [3.06, 4.377, 6.468], [7.349, 2.369, 7.156], [7.224, 7.344, 17.372], [9.91, 5.439, 24.41], [6.414, 8.246, 24.465], [8.359, 8.838, 20.584], [1.164, 9.397, 24.034], [9.912, 10.689, 24.411], [8.161, 4.146, 24.039], [8.996, 8.271, 16.347], [1.162, 7.927, 22.644], [1.16, 5.403, 22.452], [2.911, 5.439, 24.406], [3.101, 1.266, 20.877], [9.991, 1.537, 20.84], [2.912, 1.563, 22.936], [10.331, 9.378, 20.16], [8.164, 9.396, 24.039], [6.409, 2.996, 24.466], [6.411, 1.56, 22.941], [1.161, 4.147, 24.034], [8.159, 2.675, 22.652], [6.132, 1.876, 20.598], [2.913, 6.813, 22.936], [9.849, 2.417, 18.658], [4.67, 10.652, 22.453], [4.067, 2.897, 17.85], [2.913, 8.249, 24.461], [4.667, 5.403, 22.454], [4.662, 4.147, 24.036], [1.466, 2.576, 19.438], [6.463, 9.588, 20.442], [1.15, 0.57, 20.264], [8.163, 7.926, 22.65], [7.273, 2.698, 15.132], [9.894, 7.031, 20.91], [8.161, 5.4, 22.456], [4.268, 2.69, 19.783], [4.698, 6.132, 19.951], [9.792, 9.365, 17.888], [4.664, 7.927, 22.648], [9.91, 1.561, 22.938], [4.297, 8.149, 19.282], [9.818, 4.069, 19.857], [2.86, 6.785, 20.882], [0.414, 0.612, 18.192], [8.161, 10.651, 22.456], [6.704, 0.709, 18.887], [6.411, 5.437, 24.413], [3.299, 4.289, 20.432], [8.449, 7.908, 18.851], [7.827, 2.565, 18.604], [1.16, 10.652, 22.452], [1.153, 7.675, 20.02], [9.915, 8.248, 24.462], [4.346, 9.777, 20.555], [4.666, 9.397, 24.036], [1.16, 2.676, 22.645], [1.295, 4.396, 20.413], [5.608, 4.286, 19.493], [5.605, 6.376, 18.038], [0.111, 3.355, 17.132], [6.413, 6.81, 22.94], [4.662, 2.677, 22.646], [9.911, 6.812, 22.938], [6.412, 10.687, 24.415], [2.913, 10.689, 24.404], [6.544, 0.411, 14.591], [2.91, 2.999, 24.46], [5.011, 5.349, 15.334], [4.324, 9.037, 17.462], [4.633, 0.36, 18.952], [9.912, 2.998, 24.463], [2.951, 10.25, 16.965], [7.203, 1.265, 15.713], [6.518, 7.37, 15.305], [2.346, 9.38, 20.327], [4.874, 4.194, 12.733], [1.275, 5.759, 19.054], [10.423, 5.736, 16.918], [6.055, 2.332, 12.943], [6.392, 6.635, 20.844], [8.165, 9.126, 14.355], [0.5, 5.858, 14.7], [7.644, 4.154, 20.504], [8.472, 10.436, 19.075], [8.085, 5.526, 17.174], [2.204, 1.848, 16.79], [2.545, 5.593, 12.946], [8.513, 0.564, 16.092], [6.25, 1.403, 16.923], [4.739, 7.177, 13.596], [0.745, 8.058, 18.067], [5.066, 6.826, 15.094], [6.125, 4.069, 17.062], [4.108, 7.638, 15.97]]}, "run_times": ["melt and quench of 2 cells with the learned potential PET-MAD, 64 runs (166 atoms): 2,518 to 6,995 s each on 4 vCPUs (AMD EPYC, Intel Xeon).", "r²SCAN relaxation, 128 runs (166 atoms): 120 to 967 s each on 16 vCPUs (AMD EPYC, Intel Xeon).", "HSE06 single point, 4 runs (166 atoms): 465 to 1,938 s each on 16 vCPUs (AMD EPYC, Intel Xeon)."]}